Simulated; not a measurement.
{"material": "amorphous Y₀.₆Zn₀.₄O₁.₃ on GaN", "family": "amorphous insulators on GaN and silicon carbide", "design": {"channel": "GaN", "host": "Y", "guest": "Zn", "share": 0.4, "nitrogen": 0}, "what": "one periodic stack of amorphous Y₀.₆Zn₀.₄O₁.₃ and GaN(0001), with two interfaces", "formula": "Ga120Y30Zn20H18N120O74", "method": "Quenched from the melt with the learned potential PET-MAD, and partly relaxed in r²SCAN with the channel's inner planes held. The barriers use this stack's line-up, HSE06 edges for the channel, and dielectric-dependent PBE0 edges for the vibrating glass. The channel is two mirrored halves, whose backs are capped with hydrogen and face each other across a gap.", "check_against_measurements": {"summary": "Barriers for holes were compared with 18 photoemission values from three groups, mostly of simple oxides on GaN. A change of insulator within one group's values was 0.63 eV off, against 1.03 eV for predicting no change, but among the metal oxides alone it was hardly better than predicting no change. Barriers for electrons failed the same check (1.6 eV off, no better than no change), and oxynitrides, the interface's own dipole and the other properties are unchecked.", "properties": {"barrier for holes": {"bar": "missed, with an error in a change of 0.63 eV, where 0.5 was allowed and predicting no change gives 1.03", "least_change_taken_as_resolved": "0.65 eV"}}, "failed": {"barrier for electrons": "an error in a change of 1.63 eV, against a bar of 0.50 and 1.60 for predicting no change"}}, "known_limit": "Against 12 measured cases on GaN and SiC, ten of this method's conduction edges were within about 0.8 eV, as often high as low. MgO's was about 3 eV too low, and that of an oxide of Al and Ti 1.5 eV too high. So a change in the barrier for electrons between insulators was no better than predicting none.", "caveats": ["By our own rule, a cell is partly crystallised if its cations' strongest Bragg peak is over half a perfect crystal's. Glassy ones have 0.15 to 0.4 of it, and some lie between.", "The hybrid's gaps of these glasses can miss those of real films by about 2 eV either way. Silica's is 9.9 eV against a measured 8.9 (Afanas'ev and Stesmans, 2000), and MgO's barriers on GaN are 2.3 eV for holes and 0.1 for electrons, against a measured 1.2 and 2.8 (Supardan and colleagues, 2019)."], "quench_ps": 13.8, "partly_crystallised": false, "strongest_bragg_peak_of_the_cations": 0.248, "barriers_ev": {"electrons": 0.431, "holes": 1.19}, "r2scan_gap_at_one_k_point_ev": 2.379, "largest_force_left_ev_angstrom": 0.068, "structure_from_learned_potential": {"lattice_angstrom": [[9.567, 5.524, 0.0], [-9.567, 5.524, 0.0], [0.0, 0.0, 47.532]], "sites_fractional": [["Ga", 0.0059, 0.5037, 0.5899], ["Ga", 0.1698, 0.8337, 0.5896], ["Ga", 0.0037, 0.0076, 0.5917], ["Ga", 0.1709, 0.338, 0.5899], ["Ga", 0.3375, 0.6715, 0.5892], ["Ga", 0.3375, 0.1679, 0.5902], ["Ga", 0.5011, 0.4997, 0.5894], ["Ga", 0.6728, 0.837, 0.5937], ["Ga", 0.5067, 0.0044, 0.5908], ["Ga", 0.667, 0.3351, 0.5909], ["Ga", 0.8356, 0.6679, 0.5823], ["Ga", 0.838, 0.1737, 0.5931], ["N", 0.17, 0.6689, 0.5759], ["N", 0.3376, 0.0008, 0.5766], ["N", 0.1699, 0.1692, 0.577], ["N", 0.337, 0.5044, 0.5762], ["N", 0.5079, 0.8362, 0.5774], ["N", 0.5023, 0.3346, 0.5761], ["N", 0.6693, 0.671, 0.5769], ["N", 0.8355, 0.0039, 0.5786], ["N", 0.6718, 0.1714, 0.5773], ["N", 0.8366, 0.5012, 0.5764], ["N", 0.0023, 0.8385, 0.5771], ["N", 0.002, 0.3353, 0.5767], ["Ga", 0.1672, 0.6667, 0.5353], ["Ga", 0.3348, 0.0006, 0.5358], ["Ga", 0.1673, 0.1672, 0.536], ["Ga", 0.3331, 0.5003, 0.5355], ["Ga", 0.5015, 0.8341, 0.5362], ["Ga", 0.5002, 0.333, 0.5356], ["Ga", 0.6648, 0.6678, 0.5351], ["Ga", 0.8332, 0.0007, 0.5369], ["Ga", 0.6677, 0.1669, 0.5363], ["Ga", 0.8335, 0.4977, 0.5349], ["Ga", 0.0025, 0.8365, 0.535], ["Ga", 0.9997, 0.3326, 0.536], ["N", 0.0, 0.5, 0.5222], ["N", 0.1667, 0.8333, 0.5222], ["N", 0.0, 0.0, 0.5222], ["N", 0.1667, 0.3333, 0.5222], ["N", 0.3333, 0.6667, 0.5222], ["N", 0.3333, 0.1667, 0.5222], ["N", 0.5, 0.5, 0.5222], ["N", 0.6667, 0.8333, 0.5222], ["N", 0.5, 0.0, 0.5222], ["N", 0.6667, 0.3333, 0.5222], ["N", 0.8333, 0.6667, 0.5222], ["N", 0.8333, 0.1667, 0.5222], ["Ga", 0.0, 0.5, 0.481], ["Ga", 0.1667, 0.8333, 0.481], ["Ga", 0.0, 0.0, 0.481], ["Ga", 0.1667, 0.3333, 0.481], ["Ga", 0.3333, 0.6667, 0.481], ["Ga", 0.3333, 0.1667, 0.481], ["Ga", 0.5, 0.5, 0.481], ["Ga", 0.6667, 0.8333, 0.481], ["Ga", 0.5, 0.0, 0.481], ["Ga", 0.6667, 0.3333, 0.481], ["Ga", 0.8333, 0.6667, 0.481], ["Ga", 0.8333, 0.1667, 0.481], ["N", 0.1667, 0.6667, 0.4675], ["N", 0.3333, 1.0, 0.4675], ["N", 0.1667, 0.1667, 0.4675], ["N", 0.3333, 0.5, 0.4675], ["N", 0.5, 0.8333, 0.4675], ["N", 0.5, 0.3333, 0.4675], ["N", 0.6667, 0.6667, 0.4675], ["N", 0.8333, 1.0, 0.4675], ["N", 0.6667, 0.1667, 0.4675], ["N", 0.8333, 0.5, 0.4675], ["N", 0.0, 0.8333, 0.4675], ["N", 1.0, 0.3333, 0.4675], ["Ga", 0.1667, 0.6667, 0.4264], ["Ga", 0.3333, 1.0, 0.4264], ["Ga", 0.1667, 0.1667, 0.4264], ["Ga", 0.3333, 0.5, 0.4264], ["Ga", 0.5, 0.8333, 0.4264], ["Ga", 0.5, 0.3333, 0.4264], ["Ga", 0.6667, 0.6667, 0.4264], ["Ga", 0.8333, 1.0, 0.4264], ["Ga", 0.6667, 0.1667, 0.4264], ["Ga", 0.8333, 0.5, 0.4264], ["Ga", 0.0, 0.8333, 0.4264], ["Ga", 1.0, 0.3333, 0.4264], ["N", 0.0, 0.5, 0.4129], ["N", 0.1667, 0.8333, 0.4129], ["N", 0.0, 0.0, 0.4129], ["N", 0.1667, 0.3333, 0.4129], ["N", 0.3333, 0.6667, 0.4129], ["N", 0.3333, 0.1667, 0.4129], ["N", 0.5, 0.5, 0.4129], ["N", 0.6667, 0.8333, 0.4129], ["N", 0.5, 0.0, 0.4129], ["N", 0.6667, 0.3333, 0.4129], ["N", 0.8333, 0.6667, 0.4129], ["N", 0.8333, 0.1667, 0.4129], ["Ga", 0.0, 0.5, 0.3717], ["Ga", 0.1667, 0.8333, 0.3717], ["Ga", 0.0, 0.0, 0.3717], ["Ga", 0.1667, 0.3333, 0.3717], ["Ga", 0.3333, 0.6667, 0.3717], ["Ga", 0.3333, 0.1667, 0.3717], ["Ga", 0.5, 0.5, 0.3717], ["Ga", 0.6667, 0.8333, 0.3717], ["Ga", 0.5, 0.0, 0.3717], ["Ga", 0.6667, 0.3333, 0.3717], ["Ga", 0.8333, 0.6667, 0.3717], ["Ga", 0.8333, 0.1667, 0.3717], ["N", 0.1667, 0.6667, 0.3583], ["N", 0.3333, 1.0, 0.3583], ["N", 0.1667, 0.1667, 0.3583], ["N", 0.3333, 0.5, 0.3583], ["N", 0.5, 0.8333, 0.3583], ["N", 0.5, 0.3333, 0.3583], ["N", 0.6667, 0.6667, 0.3583], ["N", 0.8333, 1.0, 0.3583], ["N", 0.6667, 0.1667, 0.3583], ["N", 0.8333, 0.5, 0.3583], ["N", 0.0, 0.8333, 0.3583], ["N", 1.0, 0.3333, 0.3583], ["H", 0.3333, 1.0, 0.3368], ["H", 0.1667, 0.1667, 0.3368], ["H", 0.3333, 0.5, 0.3368], ["H", 0.5, 0.8333, 0.3368], ["H", 0.6667, 0.6667, 0.3368], ["H", 0.6667, 0.1667, 0.3368], ["H", 0.8333, 0.5, 0.3368], ["H", 0.0, 0.8333, 0.3368], ["H", 1.0, 0.3333, 0.3368], ["Ga", 0.0033, 0.5032, 0.0002], ["Ga", 0.1667, 0.837, 0.9982], ["Ga", 0.0032, 0.0018, 0.0005], ["Ga", 0.1681, 0.3342, 0.0021], ["Ga", 0.3363, 0.6679, 0.0007], ["Ga", 0.336, 0.1668, 0.0005], ["Ga", 0.4973, 0.4983, 0.9993], ["Ga", 0.6699, 0.8376, 0.9989], ["Ga", 0.4999, 0.0002, 0.0001], ["Ga", 0.6648, 0.3314, 1.0], ["Ga", 0.8352, 0.6647, 0.0003], ["Ga", 0.8329, 0.1708, 0.0002], ["N", 0.1689, 0.6708, 0.0129], ["N", 0.3323, 0.998, 0.0137], ["N", 0.1683, 0.1665, 0.0141], ["N", 0.3343, 0.5016, 0.0144], ["N", 0.5038, 0.8347, 0.0133], ["N", 0.5011, 0.3354, 0.0138], ["N", 0.6682, 0.6686, 0.0122], ["N", 0.8356, 0.0028, 0.0129], ["N", 0.6658, 0.1664, 0.014], ["N", 0.8339, 0.4984, 0.0134], ["N", 0.9996, 0.8333, 0.0132], ["N", 0.0007, 0.3361, 0.0139], ["Ga", 0.1671, 0.6676, 0.0542], ["Ga", 0.3329, 0.9993, 0.0544], ["Ga", 0.1671, 0.1664, 0.0549], ["Ga", 0.334, 0.5005, 0.0549], ["Ga", 0.5009, 0.8338, 0.0544], ["Ga", 0.5002, 0.3338, 0.0545], ["Ga", 0.6667, 0.667, 0.0539], ["Ga", 0.8335, 0.0002, 0.0542], ["Ga", 0.6665, 0.1666, 0.0546], ["Ga", 0.8333, 0.4995, 0.0545], ["Ga", 0.0004, 0.8333, 0.0544], ["Ga", 0.9999, 0.3338, 0.0548], ["N", 0.0, 0.5, 0.0681], ["N", 0.1667, 0.8333, 0.0681], ["N", 0.0, 0.0, 0.0681], ["N", 0.1667, 0.3333, 0.0681], ["N", 0.3333, 0.6667, 0.0681], ["N", 0.3333, 0.1667, 0.0681], ["N", 0.5, 0.5, 0.0681], ["N", 0.6667, 0.8333, 0.0681], ["N", 0.5, 0.0, 0.0681], ["N", 0.6667, 0.3333, 0.0681], ["N", 0.8333, 0.6667, 0.0681], ["N", 0.8333, 0.1667, 0.0681], ["Ga", 0.0, 0.5, 0.1093], ["Ga", 0.1667, 0.8333, 0.1093], ["Ga", 0.0, 0.0, 0.1093], ["Ga", 0.1667, 0.3333, 0.1093], ["Ga", 0.3333, 0.6667, 0.1093], ["Ga", 0.3333, 0.1667, 0.1093], ["Ga", 0.5, 0.5, 0.1093], ["Ga", 0.6667, 0.8333, 0.1093], ["Ga", 0.5, 0.0, 0.1093], ["Ga", 0.6667, 0.3333, 0.1093], ["Ga", 0.8333, 0.6667, 0.1093], ["Ga", 0.8333, 0.1667, 0.1093], ["N", 0.1667, 0.6667, 0.1227], ["N", 0.3333, 1.0, 0.1227], ["N", 0.1667, 0.1667, 0.1227], ["N", 0.3333, 0.5, 0.1227], ["N", 0.5, 0.8333, 0.1227], ["N", 0.5, 0.3333, 0.1227], ["N", 0.6667, 0.6667, 0.1227], ["N", 0.8333, 1.0, 0.1227], ["N", 0.6667, 0.1667, 0.1227], ["N", 0.8333, 0.5, 0.1227], ["N", 0.0, 0.8333, 0.1227], ["N", 1.0, 0.3333, 0.1227], ["Ga", 0.1667, 0.6667, 0.1639], ["Ga", 0.3333, 1.0, 0.1639], ["Ga", 0.1667, 0.1667, 0.1639], ["Ga", 0.3333, 0.5, 0.1639], ["Ga", 0.5, 0.8333, 0.1639], ["Ga", 0.5, 0.3333, 0.1639], ["Ga", 0.6667, 0.6667, 0.1639], ["Ga", 0.8333, 1.0, 0.1639], ["Ga", 0.6667, 0.1667, 0.1639], ["Ga", 0.8333, 0.5, 0.1639], ["Ga", 0.0, 0.8333, 0.1639], ["Ga", 1.0, 0.3333, 0.1639], ["N", 0.0, 0.5, 0.1774], ["N", 0.1667, 0.8333, 0.1774], ["N", 0.0, 0.0, 0.1774], ["N", 0.1667, 0.3333, 0.1774], ["N", 0.3333, 0.6667, 0.1774], ["N", 0.3333, 0.1667, 0.1774], ["N", 0.5, 0.5, 0.1774], ["N", 0.6667, 0.8333, 0.1774], ["N", 0.5, 0.0, 0.1774], ["N", 0.6667, 0.3333, 0.1774], ["N", 0.8333, 0.6667, 0.1774], ["N", 0.8333, 0.1667, 0.1774], ["Ga", 0.0, 0.5, 0.2186], ["Ga", 0.1667, 0.8333, 0.2186], ["Ga", 0.0, 0.0, 0.2186], ["Ga", 0.1667, 0.3333, 0.2186], ["Ga", 0.3333, 0.6667, 0.2186], ["Ga", 0.3333, 0.1667, 0.2186], ["Ga", 0.5, 0.5, 0.2186], ["Ga", 0.6667, 0.8333, 0.2186], ["Ga", 0.5, 0.0, 0.2186], ["Ga", 0.6667, 0.3333, 0.2186], ["Ga", 0.8333, 0.6667, 0.2186], ["Ga", 0.8333, 0.1667, 0.2186], ["N", 0.1667, 0.6667, 0.232], ["N", 0.3333, 1.0, 0.232], ["N", 0.1667, 0.1667, 0.232], ["N", 0.3333, 0.5, 0.232], ["N", 0.5, 0.8333, 0.232], ["N", 0.5, 0.3333, 0.232], ["N", 0.6667, 0.6667, 0.232], ["N", 0.8333, 1.0, 0.232], ["N", 0.6667, 0.1667, 0.232], ["N", 0.8333, 0.5, 0.232], ["N", 0.0, 0.8333, 0.232], ["N", 1.0, 0.3333, 0.232], ["H", 0.3333, 1.0, 0.2535], ["H", 0.1667, 0.1667, 0.2535], ["H", 0.3333, 0.5, 0.2535], ["H", 0.5, 0.8333, 0.2535], ["H", 0.6667, 0.6667, 0.2535], ["H", 0.6667, 0.1667, 0.2535], ["H", 0.8333, 0.5, 0.2535], ["H", 0.0, 0.8333, 0.2535], ["H", 1.0, 0.3333, 0.2535], ["Y", 0.1156, 0.2669, 0.882], ["O", 0.6869, 0.8286, 0.6334], ["O", 0.5539, 0.4034, 0.8472], ["O", 0.3371, 0.159, 0.9623], ["O", 0.9442, 0.1065, 0.9095], ["Zn", 0.374, 0.3933, 0.8386], ["O", 0.074, 0.8392, 0.7569], ["Zn", 0.5678, 0.0763, 0.8769], ["O", 0.2084, 0.5389, 0.7675], ["O", 0.6608, 0.3535, 0.6888], ["Y", 0.8669, 0.1312, 0.7218], ["Y", 0.456, 0.3092, 0.8895], ["O", 0.9435, 0.0865, 0.8491], ["Zn", 0.0057, 0.3301, 0.9461], ["Zn", 0.5839, 0.4539, 0.7679], ["O", 0.3393, 0.6738, 0.9617], ["Y", 0.4398, 0.6305, 0.7749], ["O", 0.1738, 0.354, 0.6282], ["O", 0.1055, 0.4203, 0.9126], ["O", 0.5936, 0.1025, 0.8368], ["O", 0.0453, 0.622, 0.7955], ["O", 0.7662, 0.5258, 0.7464], ["O", 0.1076, 0.2891, 0.7282], ["O", 0.9544, 0.5691, 0.6878], ["O", 0.8605, 0.7942, 0.9078], ["O", 0.0392, 0.3881, 0.854], ["O", 0.479, 0.7074, 0.7338], ["Y", 0.1656, 0.3068, 0.7726], ["Y", 0.1543, 0.5156, 0.816], ["Y", 0.463, 0.7052, 0.8683], ["Zn", 0.1144, 0.763, 0.6911], ["O", 0.144, 0.8252, 0.959], ["O", 0.2805, 0.291, 0.9138], ["Y", 0.1081, 0.035, 0.831], ["Zn", 0.1813, 0.6862, 0.9453], ["O", 0.8033, 0.9304, 0.742], ["Y", 0.2627, 0.0162, 0.769], ["O", 0.0116, 0.0045, 0.9606], ["O", 0.6094, 0.9343, 0.888], ["Zn", 0.3376, 0.8559, 0.6435], ["O", 0.2476, 0.7126, 0.8434], ["Y", 0.8438, 0.3835, 0.6569], ["O", 0.8413, 0.1807, 0.9614], ["Y", 0.0695, 0.4741, 0.7143], ["O", 0.6659, 0.654, 0.7839], ["Y", 0.855, 0.4289, 0.7796], ["O", 0.1646, 0.833, 0.6279], ["O", 0.4023, 0.418, 0.7551], ["Zn", 0.6566, 0.7943, 0.715], ["Y", 0.4178, 0.9031, 0.8164], ["O", 0.514, 0.6753, 0.912], ["Y", 0.816, 0.9357, 0.8819], ["O", 0.4977, 0.9997, 0.9616], ["Y", 0.4967, 0.3401, 0.6552], ["Zn", 0.0913, 0.758, 0.8248], ["O", 0.3709, 0.8742, 0.7716], ["Y", 0.3405, 0.4144, 0.7102], ["O", 0.1685, 0.3309, 0.9635], ["O", 0.0873, 0.9215, 0.6811], ["O", 0.342, 0.1643, 0.6287], ["O", 0.8689, 0.0224, 0.6808], ["Y", 0.4987, 0.8546, 0.9325], ["Zn", 0.8571, 0.0288, 0.9455], ["O", 0.0148, 0.0152, 0.631], ["O", 0.0108, 0.508, 0.9604], ["Zn", 0.2794, 0.0594, 0.6965], ["Y", 0.8558, 0.2276, 0.8331], ["O", 0.9788, 0.31, 0.796], ["Y", 0.6668, 0.6589, 0.9367], ["O", 0.4887, 0.5103, 0.9611], ["O", 0.8437, 0.1848, 0.6321], ["O", 0.8553, 0.3188, 0.7404], ["O", 0.5188, 0.9946, 0.6292], ["Zn", 0.6584, 0.714, 0.8196], ["Y", 0.856, 0.7683, 0.7513], ["O", 0.294, 0.7252, 0.9088], ["O", 0.8069, 0.3939, 0.8253], ["Zn", 0.7717, 0.5445, 0.7038], ["O", 0.647, 0.0757, 0.7091], ["Y", 0.798, 0.6176, 0.8709], ["O", 0.5521, 0.8226, 0.6837], ["O", 0.3928, 0.0867, 0.7299], ["O", 0.6761, 0.7289, 0.8581], ["O", 0.9677, 0.8014, 0.8442], ["Zn", 0.991, 0.8339, 0.941], ["Y", 0.6265, 0.2424, 0.7283], ["Zn", 0.6051, 0.2945, 0.8225], ["O", 0.5105, 0.5049, 0.6273], ["O", 0.3348, 0.6815, 0.6287], ["O", 0.1499, 0.1154, 0.7882], ["O", 0.3246, 0.9085, 0.6815], ["Y", 0.6763, 0.0142, 0.6594], ["O", 0.838, 0.6518, 0.9606], ["Y", 0.1207, 0.5767, 0.8828], ["O", 0.2822, 0.2292, 0.6832], ["Zn", 0.1705, 0.7119, 0.7624], ["Zn", 0.1694, 0.5162, 0.6448], ["O", 0.9462, 0.2975, 0.6839], ["Zn", 0.188, 0.1737, 0.9464], ["Y", 0.4257, 0.8697, 0.7183], ["O", 0.5074, 0.1552, 0.9037], ["O", 0.2436, 0.5062, 0.6821], ["O", 0.3062, 0.4464, 0.8078], ["Y", 0.0621, 0.2082, 0.6606], ["O", 0.6719, 0.3508, 0.6291], ["O", 0.6831, 0.8546, 0.9584], ["Y", 0.8762, 0.8503, 0.6646], ["O", 0.502, 0.7587, 0.8178], ["O", 0.3215, 0.4877, 0.8704], ["Y", 0.3206, 0.4978, 0.9324], ["O", 0.6596, 0.3229, 0.9613], ["Zn", 0.183, 0.0024, 0.6432], ["Y", 0.4797, 0.6433, 0.6557], ["O", 0.1941, 0.7049, 0.7222], ["O", 0.5201, 0.5133, 0.6841], ["O", 0.6024, 0.2925, 0.7798], ["O", 0.2479, 0.9531, 0.8154], ["O", 0.7928, 0.73, 0.7047], ["O", 0.2571, 0.2047, 0.857], ["O", 0.0102, 0.5124, 0.6284], ["Y", 0.8216, 0.473, 0.9355], ["O", 0.9355, 0.5704, 0.8955], ["Zn", 0.4952, 0.1595, 0.9456], ["O", 0.6561, 0.4898, 0.9072]]}, "structure_after_r2scan": {"lattice_angstrom": [[9.567, 5.524, 0.0], [-9.567, 5.524, 0.0], [0.0, 0.0, 47.532]], "sites_fractional": [["Ga", 0.0026, 0.5015, 0.59], ["Ga", 0.1676, 0.8325, 0.5896], ["Ga", 0.0009, 0.0061, 0.5919], ["Ga", 0.1682, 0.3357, 0.5901], ["Ga", 0.3347, 0.6694, 0.5894], ["Ga", 0.3346, 0.1654, 0.5902], ["Ga", 0.4987, 0.4975, 0.5894], ["Ga", 0.6703, 0.8349, 0.5938], ["Ga", 0.5041, 0.0023, 0.5912], ["Ga", 0.664, 0.3334, 0.591], ["Ga", 0.834, 0.6669, 0.5825], ["Ga", 0.8351, 0.1715, 0.5933], ["N", 0.1674, 0.6671, 0.576], ["N", 0.336, 0.9991, 0.5766], ["N", 0.1674, 0.1675, 0.5771], ["N", 0.3345, 0.5025, 0.5763], ["N", 0.5054, 0.8344, 0.5776], ["N", 0.4996, 0.3324, 0.5761], ["N", 0.6672, 0.6691, 0.5769], ["N", 0.833, 0.0022, 0.5787], ["N", 0.6692, 0.1695, 0.5775], ["N", 0.834, 0.4997, 0.5764], ["N", 0.0005, 0.8377, 0.5771], ["N", 0.9995, 0.3334, 0.5768], ["Ga", 0.167, 0.6665, 0.5354], ["Ga", 0.3348, 0.0005, 0.5359], ["Ga", 0.167, 0.1671, 0.5361], ["Ga", 0.3327, 0.5001, 0.5356], ["Ga", 0.5012, 0.8339, 0.5364], ["Ga", 0.4998, 0.3326, 0.5356], ["Ga", 0.6646, 0.6677, 0.5352], ["Ga", 0.8329, 0.0006, 0.537], ["Ga", 0.6673, 0.1666, 0.5365], ["Ga", 0.8333, 0.4976, 0.535], ["Ga", 0.0022, 0.8364, 0.5351], ["Ga", 0.9994, 0.3323, 0.5361], ["N", 0.0, 0.5, 0.5222], ["N", 0.1667, 0.8333, 0.5222], ["N", 0.0, 0.0, 0.5222], ["N", 0.1667, 0.3333, 0.5222], ["N", 0.3333, 0.6667, 0.5222], ["N", 0.3333, 0.1667, 0.5222], ["N", 0.5, 0.5, 0.5222], ["N", 0.6667, 0.8333, 0.5222], ["N", 0.5, 0.0, 0.5222], ["N", 0.6667, 0.3333, 0.5222], ["N", 0.8333, 0.6667, 0.5222], ["N", 0.8333, 0.1667, 0.5222], ["Ga", 0.0, 0.5, 0.481], ["Ga", 0.1667, 0.8333, 0.481], ["Ga", 0.0, 0.0, 0.481], ["Ga", 0.1667, 0.3333, 0.481], ["Ga", 0.3333, 0.6667, 0.481], ["Ga", 0.3333, 0.1667, 0.481], ["Ga", 0.5, 0.5, 0.481], ["Ga", 0.6667, 0.8333, 0.481], ["Ga", 0.5, 0.0, 0.481], ["Ga", 0.6667, 0.3333, 0.481], ["Ga", 0.8333, 0.6667, 0.481], ["Ga", 0.8333, 0.1667, 0.481], ["N", 0.1667, 0.6667, 0.4675], ["N", 0.3333, 1.0, 0.4675], ["N", 0.1667, 0.1667, 0.4675], ["N", 0.3333, 0.5, 0.4675], ["N", 0.5, 0.8333, 0.4675], ["N", 0.5, 0.3333, 0.4675], ["N", 0.6667, 0.6667, 0.4675], ["N", 0.8333, 1.0, 0.4675], ["N", 0.6667, 0.1667, 0.4675], ["N", 0.8333, 0.5, 0.4675], ["N", 0.0, 0.8333, 0.4675], ["N", 1.0, 0.3333, 0.4675], ["Ga", 0.1667, 0.6667, 0.4264], ["Ga", 0.3333, 1.0, 0.4264], ["Ga", 0.1667, 0.1667, 0.4264], ["Ga", 0.3333, 0.5, 0.4264], ["Ga", 0.5, 0.8333, 0.4264], ["Ga", 0.5, 0.3333, 0.4264], ["Ga", 0.6667, 0.6667, 0.4264], ["Ga", 0.8333, 1.0, 0.4264], ["Ga", 0.6667, 0.1667, 0.4264], ["Ga", 0.8333, 0.5, 0.4264], ["Ga", 0.0, 0.8333, 0.4264], ["Ga", 1.0, 0.3333, 0.4264], ["N", 0.0, 0.5, 0.4129], ["N", 0.1667, 0.8333, 0.4129], ["N", 0.0, 0.0, 0.4129], ["N", 0.1667, 0.3333, 0.4129], ["N", 0.3333, 0.6667, 0.4129], ["N", 0.3333, 0.1667, 0.4129], ["N", 0.5, 0.5, 0.4129], ["N", 0.6667, 0.8333, 0.4129], ["N", 0.5, 0.0, 0.4129], ["N", 0.6667, 0.3333, 0.4129], ["N", 0.8333, 0.6667, 0.4129], ["N", 0.8333, 0.1667, 0.4129], ["Ga", 0.0, 0.5, 0.3717], ["Ga", 0.1667, 0.8333, 0.3717], ["Ga", 0.0, 0.0, 0.3717], ["Ga", 0.1667, 0.3333, 0.3717], ["Ga", 0.3333, 0.6667, 0.3717], ["Ga", 0.3333, 0.1667, 0.3717], ["Ga", 0.5, 0.5, 0.3717], ["Ga", 0.6667, 0.8333, 0.3717], ["Ga", 0.5, 0.0, 0.3717], ["Ga", 0.6667, 0.3333, 0.3717], ["Ga", 0.8333, 0.6667, 0.3717], ["Ga", 0.8333, 0.1667, 0.3717], ["N", 0.1667, 0.6667, 0.3583], ["N", 0.3333, 1.0, 0.3583], ["N", 0.1667, 0.1667, 0.3583], ["N", 0.3333, 0.5, 0.3583], ["N", 0.5, 0.8333, 0.3583], ["N", 0.5, 0.3333, 0.3583], ["N", 0.6667, 0.6667, 0.3583], ["N", 0.8333, 1.0, 0.3583], ["N", 0.6667, 0.1667, 0.3583], ["N", 0.8333, 0.5, 0.3583], ["N", 0.0, 0.8333, 0.3583], ["N", 1.0, 0.3333, 0.3583], ["H", 0.3333, 1.0, 0.3368], ["H", 0.1667, 0.1667, 0.3368], ["H", 0.3333, 0.5, 0.3368], ["H", 0.5, 0.8333, 0.3368], ["H", 0.6667, 0.6667, 0.3368], ["H", 0.6667, 0.1667, 0.3368], ["H", 0.8333, 0.5, 0.3368], ["H", 0.0, 0.8333, 0.3368], ["H", 1.0, 0.3333, 0.3368], ["Ga", 0.0009, 0.5013, 0.0001], ["Ga", 0.1647, 0.8351, 0.9981], ["Ga", 0.0012, 0.9997, 0.0005], ["Ga", 0.1664, 0.3325, 0.0021], ["Ga", 0.3342, 0.6658, 0.0005], ["Ga", 0.3346, 0.1652, 0.0005], ["Ga", 0.4952, 0.4965, 0.9993], ["Ga", 0.6677, 0.8355, 0.9988], ["Ga", 0.4984, 0.9982, 0.0001], ["Ga", 0.6631, 0.3294, 0.9999], ["Ga", 0.8327, 0.6627, 0.0002], ["Ga", 0.8311, 0.1685, 0.0004], ["N", 0.1671, 0.669, 0.0128], ["N", 0.3308, 0.9962, 0.0136], ["N", 0.1668, 0.1647, 0.014], ["N", 0.3326, 0.5, 0.0143], ["N", 0.5018, 0.8326, 0.0132], ["N", 0.4997, 0.3339, 0.0137], ["N", 0.6662, 0.6668, 0.0121], ["N", 0.8338, 0.0006, 0.0129], ["N", 0.6642, 0.1646, 0.014], ["N", 0.8321, 0.4969, 0.0133], ["N", 0.9979, 0.8314, 0.0131], ["N", 0.9991, 0.3346, 0.0139], ["Ga", 0.1668, 0.6675, 0.0541], ["Ga", 0.3327, 0.9991, 0.0544], ["Ga", 0.1669, 0.1662, 0.0548], ["Ga", 0.3337, 0.5004, 0.0549], ["Ga", 0.5006, 0.8335, 0.0544], ["Ga", 0.5, 0.3336, 0.0545], ["Ga", 0.6664, 0.6669, 0.0539], ["Ga", 0.8332, 0.9999, 0.0543], ["Ga", 0.6662, 0.1664, 0.0546], ["Ga", 0.833, 0.4993, 0.0545], ["Ga", 0.0002, 0.833, 0.0543], ["Ga", 0.9996, 0.3337, 0.0548], ["N", 0.0, 0.5, 0.0681], ["N", 0.1667, 0.8333, 0.0681], ["N", 0.0, 0.0, 0.0681], ["N", 0.1667, 0.3333, 0.0681], ["N", 0.3333, 0.6667, 0.0681], ["N", 0.3333, 0.1667, 0.0681], ["N", 0.5, 0.5, 0.0681], ["N", 0.6667, 0.8333, 0.0681], ["N", 0.5, 0.0, 0.0681], ["N", 0.6667, 0.3333, 0.0681], ["N", 0.8333, 0.6667, 0.0681], ["N", 0.8333, 0.1667, 0.0681], ["Ga", 0.0, 0.5, 0.1093], ["Ga", 0.1667, 0.8333, 0.1093], ["Ga", 0.0, 0.0, 0.1093], ["Ga", 0.1667, 0.3333, 0.1093], ["Ga", 0.3333, 0.6667, 0.1093], ["Ga", 0.3333, 0.1667, 0.1093], ["Ga", 0.5, 0.5, 0.1093], ["Ga", 0.6667, 0.8333, 0.1093], ["Ga", 0.5, 0.0, 0.1093], ["Ga", 0.6667, 0.3333, 0.1093], ["Ga", 0.8333, 0.6667, 0.1093], ["Ga", 0.8333, 0.1667, 0.1093], ["N", 0.1667, 0.6667, 0.1227], ["N", 0.3333, 1.0, 0.1227], ["N", 0.1667, 0.1667, 0.1227], ["N", 0.3333, 0.5, 0.1227], ["N", 0.5, 0.8333, 0.1227], ["N", 0.5, 0.3333, 0.1227], ["N", 0.6667, 0.6667, 0.1227], ["N", 0.8333, 1.0, 0.1227], ["N", 0.6667, 0.1667, 0.1227], ["N", 0.8333, 0.5, 0.1227], ["N", 0.0, 0.8333, 0.1227], ["N", 1.0, 0.3333, 0.1227], ["Ga", 0.1667, 0.6667, 0.1639], ["Ga", 0.3333, 1.0, 0.1639], ["Ga", 0.1667, 0.1667, 0.1639], ["Ga", 0.3333, 0.5, 0.1639], ["Ga", 0.5, 0.8333, 0.1639], ["Ga", 0.5, 0.3333, 0.1639], ["Ga", 0.6667, 0.6667, 0.1639], ["Ga", 0.8333, 1.0, 0.1639], ["Ga", 0.6667, 0.1667, 0.1639], ["Ga", 0.8333, 0.5, 0.1639], ["Ga", 0.0, 0.8333, 0.1639], ["Ga", 1.0, 0.3333, 0.1639], ["N", 0.0, 0.5, 0.1774], ["N", 0.1667, 0.8333, 0.1774], ["N", 0.0, 0.0, 0.1774], ["N", 0.1667, 0.3333, 0.1774], ["N", 0.3333, 0.6667, 0.1774], ["N", 0.3333, 0.1667, 0.1774], ["N", 0.5, 0.5, 0.1774], ["N", 0.6667, 0.8333, 0.1774], ["N", 0.5, 0.0, 0.1774], ["N", 0.6667, 0.3333, 0.1774], ["N", 0.8333, 0.6667, 0.1774], ["N", 0.8333, 0.1667, 0.1774], ["Ga", 0.0, 0.5, 0.2186], ["Ga", 0.1667, 0.8333, 0.2186], ["Ga", 0.0, 0.0, 0.2186], ["Ga", 0.1667, 0.3333, 0.2186], ["Ga", 0.3333, 0.6667, 0.2186], ["Ga", 0.3333, 0.1667, 0.2186], ["Ga", 0.5, 0.5, 0.2186], ["Ga", 0.6667, 0.8333, 0.2186], ["Ga", 0.5, 0.0, 0.2186], ["Ga", 0.6667, 0.3333, 0.2186], ["Ga", 0.8333, 0.6667, 0.2186], ["Ga", 0.8333, 0.1667, 0.2186], ["N", 0.1667, 0.6667, 0.232], ["N", 0.3333, 1.0, 0.232], ["N", 0.1667, 0.1667, 0.232], ["N", 0.3333, 0.5, 0.232], ["N", 0.5, 0.8333, 0.232], ["N", 0.5, 0.3333, 0.232], ["N", 0.6667, 0.6667, 0.232], ["N", 0.8333, 1.0, 0.232], ["N", 0.6667, 0.1667, 0.232], ["N", 0.8333, 0.5, 0.232], ["N", 0.0, 0.8333, 0.232], ["N", 1.0, 0.3333, 0.232], ["H", 0.3333, 1.0, 0.2535], ["H", 0.1667, 0.1667, 0.2535], ["H", 0.3333, 0.5, 0.2535], ["H", 0.5, 0.8333, 0.2535], ["H", 0.6667, 0.6667, 0.2535], ["H", 0.6667, 0.1667, 0.2535], ["H", 0.8333, 0.5, 0.2535], ["H", 0.0, 0.8333, 0.2535], ["H", 1.0, 0.3333, 0.2535], ["Y", 0.1057, 0.2577, 0.882], ["O", 0.6807, 0.8228, 0.6335], ["O", 0.5456, 0.3965, 0.8476], ["O", 0.3339, 0.1555, 0.9623], ["O", 0.9331, 0.0959, 0.909], ["Zn", 0.3635, 0.3858, 0.8388], ["O", 0.058, 0.8269, 0.7564], ["Zn", 0.5581, 0.0663, 0.8769], ["O", 0.1936, 0.5263, 0.7675], ["O", 0.6473, 0.3406, 0.6885], ["Y", 0.853, 0.1186, 0.7225], ["Y", 0.4475, 0.3012, 0.8896], ["O", 0.935, 0.0778, 0.8493], ["Zn", 0.0003, 0.3256, 0.9464], ["Zn", 0.5686, 0.4409, 0.7681], ["O", 0.3336, 0.6679, 0.9615], ["Y", 0.4244, 0.6174, 0.7744], ["O", 0.1664, 0.3488, 0.6283], ["O", 0.0977, 0.4126, 0.9126], ["O", 0.5816, 0.0923, 0.8368], ["O", 0.0314, 0.6114, 0.7954], ["O", 0.749, 0.5117, 0.7459], ["O", 0.093, 0.2773, 0.7284], ["O", 0.9408, 0.5592, 0.688], ["O", 0.8538, 0.7849, 0.9077], ["O", 0.0293, 0.3782, 0.8541], ["O", 0.4566, 0.6825, 0.7321], ["Y", 0.1516, 0.2949, 0.7727], ["Y", 0.141, 0.5049, 0.8157], ["Y", 0.4519, 0.6972, 0.8682], ["Zn", 0.1021, 0.7527, 0.6913], ["O", 0.1385, 0.8196, 0.959], ["O", 0.2716, 0.2824, 0.9137], ["Y", 0.0983, 0.0255, 0.8311], ["Zn", 0.1752, 0.6799, 0.9452], ["O", 0.7826, 0.9131, 0.7421], ["Y", 0.2466, 0.0036, 0.7686], ["O", 0.0068, 0.9995, 0.9606], ["O", 0.6004, 0.9252, 0.8878], ["Zn", 0.3309, 0.8518, 0.6439], ["O", 0.2349, 0.7025, 0.8432], ["Y", 0.8342, 0.377, 0.657], ["O", 0.8379, 0.1746, 0.9617], ["Y", 0.0529, 0.4608, 0.7148], ["O", 0.6505, 0.6413, 0.7836], ["Y", 0.8411, 0.4184, 0.7798], ["O", 0.1601, 0.831, 0.6277], ["O", 0.3869, 0.4048, 0.7553], ["Zn", 0.6393, 0.7773, 0.7145], ["Y", 0.4066, 0.8939, 0.8157], ["O", 0.5061, 0.6685, 0.9119], ["Y", 0.8076, 0.9241, 0.8815], ["O", 0.4939, 0.994, 0.9617], ["Y", 0.4866, 0.3325, 0.6552], ["Zn", 0.0802, 0.748, 0.8251], ["O", 0.3579, 0.8613, 0.771], ["Y", 0.3282, 0.4078, 0.7104], ["O", 0.1638, 0.3263, 0.9636], ["O", 0.0769, 0.9119, 0.6811], ["O", 0.3352, 0.1587, 0.6285], ["O", 0.8603, 0.0152, 0.6814], ["Y", 0.4911, 0.8475, 0.9323], ["Zn", 0.8509, 0.0224, 0.9452], ["O", 0.0078, 0.0115, 0.6313], ["O", 0.0041, 0.5031, 0.9602], ["Zn", 0.2672, 0.0503, 0.6968], ["Y", 0.845, 0.2174, 0.8334], ["O", 0.9654, 0.2989, 0.7962], ["Y", 0.6597, 0.653, 0.9364], ["O", 0.4833, 0.5058, 0.9611], ["O", 0.8368, 0.1791, 0.6323], ["O", 0.841, 0.3066, 0.741], ["O", 0.5131, 0.9902, 0.6296], ["Zn", 0.6433, 0.7034, 0.8192], ["Y", 0.8396, 0.7541, 0.7508], ["O", 0.2854, 0.7175, 0.9086], ["O", 0.7966, 0.3844, 0.8257], ["Zn", 0.7566, 0.533, 0.7033], ["O", 0.6327, 0.0628, 0.7099], ["Y", 0.7843, 0.6038, 0.8698], ["O", 0.5417, 0.8144, 0.6836], ["O", 0.3798, 0.0786, 0.7302], ["O", 0.6639, 0.7183, 0.8579], ["O", 0.9566, 0.7921, 0.8446], ["Zn", 0.9843, 0.8279, 0.9411], ["Y", 0.6134, 0.232, 0.7284], ["Zn", 0.5941, 0.2853, 0.8228], ["O", 0.5035, 0.4989, 0.6272], ["O", 0.3283, 0.676, 0.6289], ["O", 0.1367, 0.1039, 0.7884], ["O", 0.3136, 0.898, 0.6821], ["Y", 0.6689, 0.0088, 0.6603], ["O", 0.8319, 0.6477, 0.9606], ["Y", 0.1106, 0.5675, 0.8826], ["O", 0.2705, 0.2209, 0.6831], ["Zn", 0.155, 0.6998, 0.7622], ["Zn", 0.1612, 0.5121, 0.6447], ["O", 0.9261, 0.2837, 0.6847], ["Zn", 0.1825, 0.1678, 0.9467], ["Y", 0.4126, 0.8565, 0.7185], ["O", 0.5024, 0.1498, 0.9036], ["O", 0.2232, 0.4891, 0.682], ["O", 0.2933, 0.4362, 0.8078], ["Y", 0.0516, 0.2056, 0.6611], ["O", 0.6652, 0.3486, 0.629], ["O", 0.6768, 0.8489, 0.9583], ["Y", 0.8676, 0.8449, 0.6647], ["O", 0.4875, 0.7469, 0.8175], ["O", 0.3111, 0.48, 0.8707], ["Y", 0.3143, 0.4903, 0.9321], ["O", 0.6563, 0.3184, 0.9613], ["Zn", 0.1754, 0.9988, 0.6437], ["Y", 0.4731, 0.6367, 0.6554], ["O", 0.1799, 0.6917, 0.7222], ["O", 0.5073, 0.5036, 0.6841], ["O", 0.5911, 0.2826, 0.7803], ["O", 0.2361, 0.9423, 0.8151], ["O", 0.7803, 0.7198, 0.7039], ["O", 0.2478, 0.1966, 0.8571], ["O", 0.001, 0.5063, 0.6284], ["Y", 0.8148, 0.4694, 0.9351], ["O", 0.9207, 0.5541, 0.8942], ["Zn", 0.4917, 0.1537, 0.9457], ["O", 0.6464, 0.4825, 0.9072]]}, "definitions": "The barrier for holes is the channel's valence edge less the insulator's, and that for electrons is the insulator's conduction edge less the channel's. By our own rule, the glass's valence edge passes over one filled level for every 20 anions, which in oxides usually puts it 0.2 to 0.7 eV under the highest, and with nitrogen can put it further. Its conduction edge passes over up to as many empty levels that are spread over fewer than ten atoms.", "run_times": ["r²SCAN and HSE06 on the channel's crystal (4 atoms): 11 s on 16 vCPUs (Intel Xeon).", "melt, quench and vibrations of the glass with PET-MAD, 6 runs (108 atoms): 1,004 to 2,085 s each on 4 vCPUs (AMD EPYC, Intel Xeon).", "r²SCAN relaxation of the glass in the DFT code, 6 runs (108 atoms): 96 to 757 s each on 16 vCPUs (AMD EPYC, Intel Xeon).", "levels of the glass in the DFT code, once with HSE06 and twice with dielectric-dependent PBE0, 6 runs (108 atoms): 250 to 491 s each on 16 vCPUs (AMD EPYC, Intel Xeon).", "melt and quench of the insulator on the channel with PET-MAD, 10 runs (292 atoms): 1,093 to 6,778 s each on 16 vCPUs (AMD EPYC, Intel Xeon).", "r²SCAN relaxation of the stack in the DFT code, 10 runs (382 atoms): 289 to 1,125 s each on 16 vCPUs (AMD EPYC, Intel Xeon)."]}